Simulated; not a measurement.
{"formula": "Ca5Pd2Ag", "space_group": "I4/mcm", "property": "Bader charges", "method": {"name": "r²SCAN, with Bader's analysis of the density", "program": "our DFT code", "known_error": "In our tests on over 100 crystals, our DFT code's and VASP's mean charges of an element differed by 0.01 e in the median, and by about 0.3 e at most, in perchlorates, where our DFT code's match a calculation with all the electrons."}, "notes": ["A Bader charge is not an oxidation state: in a salt it's usually smaller, and in an alloy it also counts how the atoms share the space.", "Our own script averages the atoms' charges, and gives any maximum of the density on a bond between two like atoms of a non-metal or metalloid to those atoms.", "Electrons between the atoms, as in an electride, count as an atom's unless the density has a maximum there."], "structure": {"cell": {"a": 7.793, "c": 14.471}, "sites": [["Ca", "4c", 0, 0, 0], ["Ca", "16l", 0.1676, 0.6676, 0.1374], ["Pd", "8h", 0.3728, 0.8728, 0], ["Ag", "4a", 0, 0, 0.25]], "relaxed_in": "r²SCAN", "starting_structure": "a calculated one from the Alexandria database"}, "values": {"mean_charges_e": {"Ca": 1.25, "Pd": -1.96, "Ag": -2.27}, "mean_basin_volumes_Å3": {"Ca": 17.2, "Pd": 38.5, "Ag": 54.9}, "electrons_outside_the_atoms_per_formula_unit": 0.07}, "ground_state": {"method": "r²SCAN", "program": "our DFT code", "energy_above_hull_meV_per_atom": 0, "magnetic_order": "none"}, "notes_on_the_results": {"notes": ["The density has maxima away from the nuclei, whose 0.07 electrons per formula unit belong to no atom."]}, "run_times": {"this_property": ["Our DFT code, r²SCAN single point with Bader charges (16 atoms, 200 k-points): 42 s on 4 vCPUs (Intel Xeon)."]}}